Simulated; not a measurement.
{"property": "hyperfine couplings of a paramagnetic defect, as ESR and ENDOR would see them", "host": "rutile GeO₂", "formula": "GeO2", "defect": "As on a site of Ge next to a vacancy of O", "symbol": "As_Ge–v_O", "charge": 0, "spin_S": "1/2", "method": "Every coupling is calculated by DFT, and not measured, in the plane-wave PAW program VASP 6.6.1 (a patched build), with the tensors as in Szász, Hornos, Marsman and Gali (Phys. Rev. B 88, 075202). Each is under its method's name: the screened hybrid HSE06; DD-PBE0, an unscreened hybrid with a share of 1/ε∞ = 0.249 of exact exchange (with ε∞ from r²SCAN in our DFT code); the meta-GGA r²SCAN; or the GGA PBEsol. With less exact exchange a trapped carrier tends to spread further. The cell has 144 sites, on r²SCAN's lattice from our DFT code, with one mean-value k-point, a cutoff of 400 eV and the PAW files As_GW, Ge_d_GW and O. The starting structure and the spin came from an earlier search over sites, shapes and spins, in r²SCAN and HSE06 in our DFT code. HSE06 relaxed it at that spin, aiming at forces under 0.05 eV/Å. Each method was then made self-consistent at that one structure and spin, from HSE06's orbitals. To show the one k-point's error, which is probably smaller in the hybrids, PBEsol was also run on a 2×2×2 Monkhorst–Pack mesh. The contact term includes VASP's perturbative term for the core's polarisation at O, which VASP finds with a GGA's potential in every method. It leaves out the frozen core's polarisation at As and Ge. The calculation is scalar-relativistic, with no spin–orbit coupling, and so has no g shift and no orbital term. It has no vibrations either. Nuclear spins, moments and abundances are from EasySpin's table, after Stone (IAEA INDC(NDS)-0658 and 0650).", "lab_check": "For nuclei other than transition-metal guests' own, the method passed its check against 73 measured couplings of 45 centres: HSE06's median error in a coupling's size was 7%, with 65 within 30%. DD-PBE0's was 7%, r²SCAN's 10% and PBEsol's 19%. HSE06's median error in 16 measured quadrupole couplings' sizes was 8%, and 58 of 71 centres had the point group of their source's model. Signs weren't checked, and many of the measured values were read from abstracts or from others' tables. Another 8 measured centres have no finished calculation.", "known_error": "In tests in HSE06 on a few centres, the largest coupling of the atom with the most spin changed by up to 7% in a cell twice as large (5 centres, in SiC, AlN, Si₃N₄ and HfO₂), by up to 3% with a higher cutoff and finer grids (9 centres), and by under 1% when relaxed further (10). In the first two of those tests, weaker couplings changed by up to 11% and 6%. All of those were at the Γ point. For five more centres in smaller cells of InGaZnO₄, In₂O₃ and ZnO, three of them at a mean-value point, the higher cutoff and finer grids changed none by over 4%. In narrower gaps the spin reaches further, and the errors are larger: for Se⁺ in Si, in PBEsol, 512 sites on a mesh changed the nearest Si's coupling by about 20%, and a weaker one by over a factor of two. Each PAW file was tested on a few small radicals or free ions, against all-electron X2C in PySCF in the same functional, with the coupling's operator by our own code. Each isotope below has VASP's error in a for the worst test with s-like spin, and for the worst with pure p or d spin, whose a comes from polarisation alone, where there was such a test. Those errors are percentages of the all-electron HSE06 value, and a positive one lies on the side away from zero. With p or d spin, much of r²SCAN's and PBEsol's difference from HSE06 in a is this error in the core's treatment, so b and the atoms' spins compare the functionals more fairly. The field gradients weren't tested in that way. Quadrupole couplings of B, Zn, Ga, Ge and In may be somewhat off. Searching 61 defects again, with three times the random moves, found a lower state at 7 of their 183 stable charges (4%).", "definitions": "Couplings are for H = S·A·I, with the state's whole spin S, and include the sign of the isotope's magnetic moment. The isotropic part a is the contact term. The axial part b is half of the dipolar principal value of largest size, so an axial tensor has a + 2b along its axis and a − b across it. At g = 2, 28.0 MHz splits a line by 1 mT. Vzz is the electric field gradient's principal value of largest size, and η is |Vxx − Vyy|/|Vzz|. In the methods other than HSE06, b and Vzz are from the principal values whose axes lie nearest to HSE06's. An atom's spin is the net spin, in electrons, of all the space that is nearer to it than to any other atom, so a vacancy's is shared among its neighbours. The parts by angular momentum are those within its PAW sphere, which misses much of a diffuse orbital and can take in some of a neighbour's. Places are in Å from the defect's middle. They and the axes are in the Cartesian frame of the primitive cell below. A small v is a vacancy.", "notes": ["In the search this charge was never the lowest, at any Fermi level in the gap, so it would be seen only out of equilibrium, as after light or irradiation."], "structure_in_HSE06": {"in_words": "One As lies on a 6-fold site of Ge, with 5 O at 1.90 to 2.00 Å. A 3-fold site of O is empty, 1.76 Å from the As.", "atoms_as_element_x_y_z_spin": ["As -0.39 0.39 -0.68 0.08", "Ge -0.46 0.46 2.11 0.40", "O -1.27 1.27 -2.12 0.02", "O -1.38 1.38 0.69 0.09", "O 0.43 -0.43 -2.30 0.04", "O -1.89 -0.93 -0.76 0.02", "O 0.93 1.89 -0.76 0.02", "Ge 1.88 -1.88 0.68 0.02", "O 2.54 -0.86 -0.72 0.00", "O 0.86 -2.54 -0.72 0.00", "O 2.54 -0.86 2.08 0.02", "O 0.86 -2.54 2.08 0.02"]}, "spin_on_all_atoms_by_element": {"HSE06": {"As": 0.08, "Ge": 0.46, "O": 0.46}, "DD-PBE0": {"As": 0.08, "Ge": 0.46, "O": 0.46}, "r²SCAN": {"As": 0.08, "Ge": 0.45, "O": 0.47}, "PBEsol": {"As": 0.09, "Ge": 0.41, "O": 0.5}, "PBEsol on the mesh": {"As": 0.09, "Ge": 0.42, "O": 0.49}}, "isotopes": {"⁷⁵As": {"I": "3/2", "γ/2π_MHz/T": 7.315, "Q_barn": 0.314, "natural_abundance_percent": 100.0, "tests_on_radicals": {"with s-like spin": {"all_electron_a_in_HSE06_MHz": 1127, "VASP's_error_percent": {"HSE06": 2, "r²SCAN": -3, "PBEsol": 3}}, "with pure p spin": {"all_electron_a_in_HSE06_MHz": -25.0, "VASP's_error_percent": {"HSE06": 43, "r²SCAN": 218, "PBEsol": -30}}, "VASP's_error_in_b_in_HSE06_percent": 1}}, "⁷³Ge": {"I": "9/2", "γ/2π_MHz/T": -1.49, "Q_barn": -0.19, "natural_abundance_percent": 7.73, "tests_on_radicals": {"with s-like spin": {"all_electron_a_in_HSE06_MHz": -209, "VASP's_error_percent": {"HSE06": -3, "r²SCAN": -4, "PBEsol": 0}}, "with pure p spin": {"all_electron_a_in_HSE06_MHz": -60.2, "VASP's_error_percent": {"HSE06": -12, "r²SCAN": -18, "PBEsol": 1}}, "VASP's_error_in_b_in_HSE06_percent": -1}}, "¹⁷O": {"I": "5/2", "γ/2π_MHz/T": -5.774, "Q_barn": -0.0256, "natural_abundance_percent": 0.038, "tests_on_radicals": {"with s-like spin": {"all_electron_a_in_HSE06_MHz": -275, "VASP's_error_percent": {"HSE06": 3, "r²SCAN": 15, "PBEsol": 6}}, "with pure p spin": {"all_electron_a_in_HSE06_MHz": -58.8, "VASP's_error_percent": {"HSE06": 5, "r²SCAN": 69, "PBEsol": 19}}, "VASP's_error_in_b_in_HSE06_percent": 2}}}, "about_the_shells": "No symmetry was imposed on the runs. The approximate point group has those of the crystal's operations that keep the nearby atoms within 0.07 Å (0.2 Å in a flexible network, if its bonds match), and the main spins and their couplings within 15%, in HSE06 or on a mesh if one was run. Spins and tensors are averaged over it, since the supercell and its k-point often have less symmetry than the defect. Where they split like nuclei by more than that, the group found is too low. A shell is the nuclei of one element that lie about as far from the defect's middle and whose principal values match within about 5% of the largest, by symmetry or by chance. Its values are their mean, and its place, neighbours and axis are those of one of them. Only the defect's own atoms, those with the most spin and the most strongly coupled are given, and none that lies nearly as close to the defect's image in the next cell. The values are for one frozen structure, whose spin can be gathered on fewer atoms than ESR finds. A real centre that hops or tunnels between like distortions shows their average, and one on another of the host's sites may differ.", "approximate_point_group": "Cs", "shells": [{"nucleus": "⁷⁵As", "count": 1, "role": "the defect's own", "place_Å": "-0.39 0.39 -0.68", "from_the_nearest_atom_with_the_most_spin_Å": 2.79, "neighbours": "5 O at 1.90 to 2.00 Å", "spin_on_each_atom": {"HSE06": 0.079, "DD-PBE0": 0.078, "r²SCAN": 0.082, "PBEsol": 0.088, "PBEsol on the mesh": 0.086}, "spin_in_its_sphere_in_HSE06": {"s": 0.089, "p": -0.009}, "isotropic_a_MHz": {"HSE06": 2259, "DD-PBE0": 2268, "r²SCAN": 2275, "PBEsol": 2119, "PBEsol on the mesh": 2062}, "axial_b_MHz": {"HSE06": -9.23, "DD-PBE0": -9.27, "r²SCAN": -8.39, "PBEsol": -3.18, "PBEsol on the mesh": -3.07}, "principal_values_in_HSE06_MHz": [2271, 2265, 2240], "axis_of_b_in_HSE06": "0.29 -0.29 0.92", "quadrupole_coupling_eQVzz/h_MHz": {"HSE06": -113, "DD-PBE0": -113, "r²SCAN": -107, "PBEsol": -89.7, "PBEsol on the mesh": -90.0}, "η_in_HSE06": 0.38}, {"nucleus": "⁷³Ge", "count": 1, "role": "the one with the most spin in HSE06", "place_Å": "-0.46 0.46 2.11", "neighbours": "5 O at 1.87 to 1.96 Å", "spin_on_each_atom": {"HSE06": 0.405, "DD-PBE0": 0.403, "r²SCAN": 0.387, "PBEsol": 0.324, "PBEsol on the mesh": 0.322}, "spin_in_its_sphere_in_HSE06": {"s": 0.197, "p": 0.102, "d": 0.011}, "isotropic_a_MHz": {"HSE06": -716, "DD-PBE0": -716, "r²SCAN": -686, "PBEsol": -607, "PBEsol on the mesh": -601}, "axial_b_MHz": {"HSE06": -12.9, "DD-PBE0": -12.9, "r²SCAN": -12.4, "PBEsol": -9.4, "PBEsol on the mesh": -9.35}, "principal_values_in_HSE06_MHz": [-741, -703, -702], "axis_of_b_in_HSE06": "-0.54 0.54 0.65", "quadrupole_coupling_eQVzz/h_MHz": {"HSE06": 28.8, "DD-PBE0": 28.7, "r²SCAN": 27.3, "PBEsol": 19.0, "PBEsol on the mesh": 18.6}, "η_in_HSE06": 0.71}, {"nucleus": "¹⁷O", "count": 2, "place_Å": "0.92 1.85 2.11", "from_the_nearest_atom_with_the_most_spin_Å": 1.96, "neighbours": "3 Ge at 1.86 to 1.96 Å", "spin_on_each_atom": {"HSE06": 0.061, "DD-PBE0": 0.062, "r²SCAN": 0.06, "PBEsol": 0.056, "PBEsol on the mesh": 0.056}, "spin_in_its_sphere_in_HSE06": {"s": 0.01, "p": 0.041}, "isotropic_a_MHz": {"HSE06": -86.7, "DD-PBE0": -86.8, "r²SCAN": -86.5, "PBEsol": -79.6, "PBEsol on the mesh": -78.3}, "core's_part_of_a_in_HSE06_MHz": 5.57, "axial_b_MHz": {"HSE06": -8.61, "DD-PBE0": -8.68, "r²SCAN": -8.45, "PBEsol": -7.24, "PBEsol on the mesh": -7.33}, "principal_values_in_HSE06_MHz": [-104, -78.2, -77.9], "axis_of_b_in_HSE06": "0.40 0.91 0.11", "quadrupole_coupling_eQVzz/h_MHz": {"HSE06": 7.83, "DD-PBE0": 7.82, "r²SCAN": 7.67, "PBEsol": 7.65, "PBEsol on the mesh": 7.65}, "η_in_HSE06": 0.08}, {"nucleus": "¹⁷O", "count": 1, "place_Å": "0.40 -0.40 3.61", "from_the_nearest_atom_with_the_most_spin_Å": 1.94, "neighbours": "3 Ge at 1.85 to 1.94 Å", "spin_on_each_atom": {"HSE06": 0.069, "DD-PBE0": 0.069, "r²SCAN": 0.067, "PBEsol": 0.062, "PBEsol on the mesh": 0.061}, "spin_in_its_sphere_in_HSE06": {"s": 0.008, "p": 0.05}, "isotropic_a_MHz": {"HSE06": -75.5, "DD-PBE0": -75.5, "r²SCAN": -76.8, "PBEsol": -70.0, "PBEsol on the mesh": -69.4}, "core's_part_of_a_in_HSE06_MHz": 7.41, "axial_b_MHz": {"HSE06": -10.5, "DD-PBE0": -10.6, "r²SCAN": -10.2, "PBEsol": -8.86, "PBEsol on the mesh": -8.74}, "principal_values_in_HSE06_MHz": [-96.5, -65.0, -64.9], "axis_of_b_in_HSE06": "0.27 -0.27 0.92", "quadrupole_coupling_eQVzz/h_MHz": {"HSE06": 7.72, "DD-PBE0": 7.71, "r²SCAN": 7.58, "PBEsol": 7.62, "PBEsol on the mesh": 7.61}, "η_in_HSE06": 0.27}, {"nucleus": "¹⁷O", "count": 1, "place_Å": "-1.38 1.38 0.69", "from_the_nearest_atom_with_the_most_spin_Å": 1.92, "neighbours": "2 Ge at 1.83 to 1.92 Å and 1 As at 1.97 Å", "spin_on_each_atom": {"HSE06": 0.085, "DD-PBE0": 0.086, "r²SCAN": 0.084, "PBEsol": 0.086, "PBEsol on the mesh": 0.086}, "spin_in_its_sphere_in_HSE06": {"s": 0.003, "p": 0.07}, "isotropic_a_MHz": {"HSE06": -26.1, "DD-PBE0": -26.1, "r²SCAN": -28.2, "PBEsol": -17.5, "PBEsol on the mesh": -18.4}, "core's_part_of_a_in_HSE06_MHz": 12.0, "axial_b_MHz": {"HSE06": -15.0, "DD-PBE0": -15.1, "r²SCAN": -14.7, "PBEsol": -14.4, "PBEsol on the mesh": -14.2}, "principal_values_in_HSE06_MHz": [-56.1, -11.4, -10.8], "axis_of_b_in_HSE06": "0.27 -0.27 0.92", "quadrupole_coupling_eQVzz/h_MHz": {"HSE06": 7.36, "DD-PBE0": 7.34, "r²SCAN": 7.27, "PBEsol": 7.14, "PBEsol on the mesh": 7.14}, "η_in_HSE06": 0.39}, {"nucleus": "¹⁷O", "count": 1, "place_Å": "0.43 -0.43 -2.30", "from_the_nearest_atom_with_the_most_spin_Å": 4.59, "neighbours": "2 Ge at 1.82 to 1.86 Å and 1 As at 1.99 Å", "spin_on_each_atom": {"HSE06": 0.04, "DD-PBE0": 0.04, "r²SCAN": 0.043, "PBEsol": 0.043, "PBEsol on the mesh": 0.04}, "spin_in_its_sphere_in_HSE06": {"s": 0.004, "p": 0.032}, "isotropic_a_MHz": {"HSE06": -36.6, "DD-PBE0": -36.7, "r²SCAN": -39.2, "PBEsol": -28.8, "PBEsol on the mesh": -31.2}, "core's_part_of_a_in_HSE06_MHz": 5.07, "axial_b_MHz": {"HSE06": -6.72, "DD-PBE0": -6.75, "r²SCAN": -7.26, "PBEsol": -6.91, "PBEsol on the mesh": -6.38}, "principal_values_in_HSE06_MHz": [-50.1, -30.0, -29.8], "axis_of_b_in_HSE06": "-0.35 0.35 0.87", "quadrupole_coupling_eQVzz/h_MHz": {"HSE06": 7.24, "DD-PBE0": 7.22, "r²SCAN": 7.14, "PBEsol": 7.09, "PBEsol on the mesh": 7.1}, "η_in_HSE06": 0.42}, {"nucleus": "¹⁷O", "count": 2, "place_Å": "-1.89 -0.93 -0.76", "from_the_nearest_atom_with_the_most_spin_Å": 3.49, "neighbours": "2 Ge at 1.84 to 1.85 Å and 1 As at 2.00 Å", "spin_on_each_atom": {"HSE06": 0.017, "DD-PBE0": 0.017, "r²SCAN": 0.018, "PBEsol": 0.021, "PBEsol on the mesh": 0.019}, "spin_in_its_sphere_in_HSE06": {"s": 0.002, "p": 0.013}, "isotropic_a_MHz": {"HSE06": -17.9, "DD-PBE0": -18.0, "r²SCAN": -19.3, "PBEsol": -15.5, "PBEsol on the mesh": -16.6}, "core's_part_of_a_in_HSE06_MHz": 1.93, "axial_b_MHz": {"HSE06": -2.81, "DD-PBE0": -2.83, "r²SCAN": -3.08, "PBEsol": -3.28, "PBEsol on the mesh": -3.09}, "principal_values_in_HSE06_MHz": [-23.5, -15.3, -14.8], "axis_of_b_in_HSE06": "0.79 0.60 -0.13", "quadrupole_coupling_eQVzz/h_MHz": {"HSE06": 7.64, "DD-PBE0": 7.62, "r²SCAN": 7.5, "PBEsol": 7.38, "PBEsol on the mesh": 7.39}, "η_in_HSE06": 0.12}, {"nucleus": "¹⁷O", "count": 1, "place_Å": "-1.27 1.27 -2.12", "from_the_nearest_atom_with_the_most_spin_Å": 4.38, "neighbours": "1 As at 1.90 Å and 2 Ge at 1.90 to 1.95 Å", "spin_on_each_atom": {"HSE06": 0.018, "DD-PBE0": 0.018, "r²SCAN": 0.018, "PBEsol": 0.017, "PBEsol on the mesh": 0.017}, "spin_in_its_sphere_in_HSE06": {"s": 0.002, "p": 0.014}, "isotropic_a_MHz": {"HSE06": -17.3, "DD-PBE0": -17.3, "r²SCAN": -17.6, "PBEsol": -15.1, "PBEsol on the mesh": -16.9}, "core's_part_of_a_in_HSE06_MHz": 2.14, "axial_b_MHz": {"HSE06": -3.05, "DD-PBE0": -3.08, "r²SCAN": -2.96, "PBEsol": -2.66, "PBEsol on the mesh": -2.58}, "principal_values_in_HSE06_MHz": [-23.4, -14.4, -14.1], "axis_of_b_in_HSE06": "0.43 -0.43 0.79", "quadrupole_coupling_eQVzz/h_MHz": {"HSE06": 8.84, "DD-PBE0": 8.82, "r²SCAN": 8.71, "PBEsol": 8.52, "PBEsol on the mesh": 8.51}, "η_in_HSE06": 0.37}], "agreement_between_methods": {"about": "Each is against HSE06. The overlap is 1 − Σ|s − s′|/Σ(|s| + |s′|) over all atoms, and is 1 where their spins are the same. The counts and the mean are over the shells above that have a principal value of 5 MHz or more in HSE06, and the mean is of the changes' sizes, in the principal value whose axis lies nearest to that of HSE06's largest. DD-PBE0 has nearly HSE06's share of exact exchange in this host, so their agreement is little test.", "DD-PBE0": {"overlap_of_the_atoms'_spins": 1.0, "shells_with_the_same_sign_of_a": "8 of 8", "same_strongest_shell": true, "mean_change_in_the_largest_principal_value_percent": 0}, "r²SCAN": {"overlap_of_the_atoms'_spins": 0.97, "shells_with_the_same_sign_of_a": "8 of 8", "same_strongest_shell": true, "mean_change_in_the_largest_principal_value_percent": 3}, "PBEsol": {"overlap_of_the_atoms'_spins": 0.9, "shells_with_the_same_sign_of_a": "8 of 8", "same_strongest_shell": true, "mean_change_in_the_largest_principal_value_percent": 12}}, "host_crystal": {"space_group": "P4_2/mnm", "primitive_cell_Å": ["0.0000 0.0000 2.8701", "4.4116 0.0000 0.0000", "0.0000 4.4116 0.0000"], "supercell_matrix": [[3, 0, 2], [-3, 2, 0], [-3, 0, 2]], "nearest_image_Å": 12.3}, "run_times": ["a rough start in PBEsol or PBEsol+U, an HSE06 relaxation, and the couplings in HSE06 and then in the three other methods, and in PBEsol on a mesh, in VASP (143 atoms): 8,355 s on 16 vCPUs (AMD EPYC)."]}